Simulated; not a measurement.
{"formula": "Ti6Ni5Zn", "space_group": "C2/m", "property": "magnetic ground state among collinear orders", "method": {"name": "r²SCAN", "program": "dft", "known_error": "On metals of V to Ni other than oxides and halides in our tests, it told rightly whether a magnet has a net moment or is an antiferromagnet in 82 of 96, made strong magnets' net moments 14% too large on average, and gave moments to 13 of 22 that have no magnetic order. Its competing phases and elements may have used any of our builds. Put on one zero, their energies agreed within 0.13 meV per atom in nine of ten, but about one magnetic run in fifty ended in another state."}, "notes": ["The moments are spins alone, and a site's is that within a sphere whose radius is about 0.4 of its atom's shortest bond.", "A label such as Ti1 counts that element's sites, in the structure's order.", "The polarisation is averaged over about 0.1 eV.", "Moments that are too large can reverse the polarisation's sign, as they do in iron.", "In our tests r²SCAN made most magnetic metals' net moments too large, a few by over half. A weak moment can be several times too large, and even a large one may not be real."], "caution": "Some of these results are doubtful; see the notes after them.", "values": {"magnetic_order": "ferromagnetic", "kind_of_order_is_decided_in_this_method": false, "net_moment_μB_per_formula_unit": 3.28, "magnetisation_T": 0.23, "site_moments_μB": {"Ti1": 0.13, "Ti2": 0.44, "Ni1": 0.43, "Ni3": 0.09}, "spin_polarisation_at_fermi_level_percent": 29, "list_of_orders": [{"order": "parallel spins", "energy_meV_per_magnetic_atom": 0}, {"order": "spins opposed in none of the Ni1–Ti2 pairs at 2.65 Å, all of the Ti2–Ti2 pairs at 3.16 Å and all at 4.34 Å", "energy_meV_per_magnetic_atom": 0.2}, {"order": "spins opposed in half of the Ni1–Ti2 pairs at 2.65 Å, none of the Ti2–Ti2 pairs at 3.16 Å and all at 4.34 Å", "energy_meV_per_magnetic_atom": 0.9}]}, "structure": {"cell": {"a": 13.246, "b": 5.945, "c": 4.398, "beta": 108.4}, "sites": [["Ti", "4g", 0, 0.2435, 0], ["Ti", "8j", 0.1751, 0.2469, 0.6399], ["Ni", "2c", 0, 0, 0.5], ["Ni", "4i", 0.1605, 0, 0.0829], ["Ni", "4i", 0.3449, 0, 0.9179], ["Zn", "2d", 0, 0.5, 0.5]], "relaxed_in": "r²SCAN", "starting_structure": "a calculated one from the Alexandria database"}, "ground_state": {"method": "r²SCAN", "program": "dft", "energy_above_hull_meV_per_atom": 47}, "notes_on_the_results": {"notes": ["By their coarse meshes of k-points, the list's energies can be several meV off.", "The crystal's relaxation began in space group Immm with 12 atoms in the primitive cell, and didn't keep that symmetry.", "The magnetic order is undecided, since the lowest states are too close to rank with confidence. One of them has opposed spins and no net moment, and the values are for another.", "This is the lowest state found from 27 collinear starts. The list's distances and energies, per magnetic atom, are from rougher runs with fewer k-points, on one structure close to the final one. With the two compared states relaxed and with the full k-points, the best other state lies 0.1 meV per magnetic atom higher. With the full k-points, and relaxed, the order of another kind that might have come closest (at +0.2 in the rougher runs) lies 0.1 meV per magnetic atom above this state. The list leaves out further states, from +25 up. The atoms that count as magnetic here are 2/3 of the Ti and 1/5 of the Ni.", "Parallel spins gain 56 meV per magnetic atom by a distortion that changes the crystal's symmetry, to which an opposed order led, and the comparison allows for that."]}}